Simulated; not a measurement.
{"formula": "Ca9Ga10Nb2Si6O42", "space_group": "P1", "property": "refractive index and optical absorption", "method": {"name": "r²SCAN by independent particles, moved to HSE06's gap, without excitons, local fields, phonons or spin–orbit coupling", "program": "dft", "known_error": "We have no test on magnets, and in our tests on 54 other crystals with direct gaps over 1.2 eV, it missed the refractive index measured below the gap by 3% on average."}, "notes": ["The onsets share the error of HSE06's gap. We have no test on such magnets, and in our tests on 44 magnetic insulators of 3d metals HSE06 missed the measured gap by 0.7 eV on average.", "Coordinates of k are in the reciprocal axes of the conventional cell.", "The remaining notes are on the crystal's structure and ground state.", "Where the moments lie on non-metals, the gap in r²SCAN can be far narrower than a hybrid functional's.", "r²SCAN can choose the wrong magnetic order, or give one to a crystal that really has none."], "caution": "Some of these results are doubtful; see the notes after them.", "values": {"refractive_index_at_long_wavelengths": 1.83, "electronic_permittivity": 3.35, "refractive_index_at_589_nm": 1.95, "refractive_index_at_589_nm_by_polarisation": {"at 51° from c": 1.87, "at 39° from c": 1.93, "at 39° from a": 2.05}, "birefringence_at_long_wavelengths": 0.055, "birefringence_at_589_nm": 0.18, "abbe_number": null, "onset_of_direct_absorption_at_1_per_μm_eV": 2.21, "onset_above_band_gap_eV": 0.02, "onset_of_direct_absorption_at_10_per_μm_eV": 5.65, "direct_absorption_at_589_nm_per_μm": 0, "efficiency_of_an_ideal_solar_cell_0.5_μm_thick_by_direct_absorption_percent": 17.0}, "structure": {"cell": {"a": 9.464, "b": 9.49, "c": 9.509, "alpha": 94.72, "beta": 94.4, "gamma": 94.84}, "sites": [["Ca", "1a", 0, 0, 0], ["Ca", "1a", 0.0021, 0.4243, 0.5751], ["Ca", "1a", 0.2456, 0.0888, 0.6752], ["Ca", "1a", 0.3199, 0.768, 0.9031], ["Ca", "1a", 0.3378, 0.3413, 0.3252], ["Ca", "1a", 0.5711, 0.4226, 0.0058], ["Ca", "1a", 0.6581, 0.1021, 0.2461], ["Ca", "1a", 0.6821, 0.6664, 0.6537], ["Ca", "1a", 0.9142, 0.747, 0.3391], ["Ga", "1a", 0.1821, 0.6058, 0.172], ["Ga", "1a", 0.1938, 0.371, 0.9404], ["Ga", "1a", 0.274, 0.7068, 0.5257], ["Ga", "1a", 0.284, 0.9559, 0.2718], ["Ga", "1a", 0.5208, 0.6963, 0.2829], ["Ga", "1a", 0.6074, 0.0319, 0.8651], ["Ga", "1a", 0.6095, 0.2871, 0.6055], ["Ga", "1a", 0.8642, 0.0314, 0.6088], ["Ga", "1a", 0.9408, 0.6175, 0.9459], ["Ga", "1a", 0.947, 0.3679, 0.1923], ["Nb", "1a", 0.5297, 0.9507, 0.5309], ["Nb", "1a", 0.8568, 0.2832, 0.8584], ["Si", "1a", 0.0087, 0.7636, 0.6735], ["Si", "1a", 0.0498, 0.1269, 0.3731], ["Si", "1a", 0.3382, 0.1011, 0.0068], ["Si", "1a", 0.3751, 0.4713, 0.6982], ["Si", "1a", 0.6755, 0.4308, 0.3401], ["Si", "1a", 0.6987, 0.7985, 0.055], ["O", "1a", 0.0237, 0.2935, 0.3531], ["O", "1a", 0.0285, 0.1125, 0.5421], ["O", "1a", 0.0399, 0.3727, 0.8101], ["O", "1a", 0.0823, 0.6693, 0.5494], ["O", "1a", 0.1164, 0.8723, 0.7758], ["O", "1a", 0.133, 0.6359, 0.9812], ["O", "1a", 0.166, 0.7914, 0.2832], ["O", "1a", 0.2126, 0.4125, 0.1311], ["O", "1a", 0.2182, 0.176, 0.913], ["O", "1a", 0.2213, 0.1172, 0.3602], ["O", "1a", 0.243, 0.979, 0.0818], ["O", "1a", 0.2687, 0.3756, 0.5817], ["O", "1a", 0.3015, 0.6106, 0.3554], ["O", "1a", 0.324, 0.8979, 0.5476], ["O", "1a", 0.3567, 0.4417, 0.8635], ["O", "1a", 0.3581, 0.6413, 0.6874], ["O", "1a", 0.3902, 0.7152, 0.1316], ["O", "1a", 0.4129, 0.0064, 0.8854], ["O", "1a", 0.4456, 0.2041, 0.1157], ["O", "1a", 0.473, 0.9654, 0.3239], ["O", "1a", 0.4832, 0.1337, 0.6226], ["O", "1a", 0.5451, 0.4542, 0.6813], ["O", "1a", 0.5507, 0.5048, 0.2499], ["O", "1a", 0.5515, 0.7488, 0.4736], ["O", "1a", 0.5783, 0.6886, 0.9634], ["O", "1a", 0.5804, 0.3071, 0.4127], ["O", "1a", 0.6195, 0.9023, 0.7126], ["O", "1a", 0.6527, 0.224, 0.8806], ["O", "1a", 0.6813, 0.9664, 0.0322], ["O", "1a", 0.693, 0.7803, 0.2236], ["O", "1a", 0.7104, 0.0454, 0.4821], ["O", "1a", 0.7516, 0.3386, 0.2189], ["O", "1a", 0.7807, 0.5372, 0.4477], ["O", "1a", 0.8012, 0.3014, 0.6535], ["O", "1a", 0.8068, 0.4648, 0.9453], ["O", "1a", 0.8623, 0.7791, 0.0164], ["O", "1a", 0.8757, 0.0768, 0.8004], ["O", "1a", 0.8869, 0.8379, 0.579], ["O", "1a", 0.9156, 0.6434, 0.7502], ["O", "1a", 0.9479, 0.236, 0.0389], ["O", "1a", 0.9562, 0.0095, 0.2657], ["O", "1a", 0.9861, 0.5588, 0.2031]], "relaxed_in": "r²SCAN", "starting_structure": "a calculated one from the Materials Project"}, "ground_state": {"method": "r²SCAN", "program": "dft", "energy_above_hull_meV_per_atom": 47, "magnetic_order": "ferromagnetic", "kind_of_order_is_decided_in_this_method": false}, "notes_on_the_results": {"notes": ["Every transition is moved up by 1.25 eV, which makes the least direct gap 2.20 eV, as in HSE06. That is also its band gap, to within 0.02 eV. The calculated cell is nearly 3 copies of a smaller one, whose bands it folds together, so the least direct gap here may be an indirect gap of that smaller cell.", "The transition across r²SCAN's least direct gap, at the zone-boundary point k = (0.5, 0, −0.5) in this cell's folded zone, is forbidden or nearly so: its Kane energy 2|p|²/m is under 0.01 eV. No transition at that point up to 3.0 eV higher has a mean Kane energy of 1 eV.", "Some polarisation reaches 1 per μm at 2.20 eV, and at 2.49 eV all of them do, a spread of 0.30 eV. The first polarisation lies at 17° from b and the last at 41° from c, 71° apart. In between, the strongest absorption falls back to 0.91 per μm, at 2.32 eV.", "Up to 9 eV, the mean ε₂, smoothed by 0.1 eV, has peaks of 0.94 at 2.8 eV and 1.5 at 7.4 eV.", "The mean index rises by 0.0197 from 656 to 486 nm, for an Abbe number of 48.4, which doesn't count, since the crystal absorbs at or near those wavelengths.", "Sunlight (AM1.5G) offers 10.8 mA/cm² above the band gap of 2.19 eV, of which a film 500 nm thick on a mirror, with no reflection at its front, absorbs 9.8. With only the radiative loss of a perfect absorber with that gap, a film's efficiency would be 17.0%. That is as uncertain as the absorption near the edge.", "The shift exceeds the gap that it corrects, so the strength of the absorption near the edge is uncertain. Where that absorption is strong, the index is uncertain too, even at long wavelengths. In a magnet one shift for all transitions is crude, and those within an ion's own shell, which colour many such crystals, are missing.", "The remaining notes are on the crystal's structure and ground state.", "The crystal's relaxation began in space group R3 with 69 atoms in the primitive cell, and didn't keep that symmetry.", "The magnetic order is undecided, since an order that lay near or below parallel spins in rougher runs has no final run on this structure."]}, "run_times": {"this_property": ["HSE06 single point with band energies (69 atoms, 8 k-points, bands at 6 k-points, spin-polarised): 7.3 min on 32 vCPUs (Intel Xeon).", "r²SCAN single point with independent-particle optics (69 atoms, 4×4×4 k-mesh, 506 bands, k·p interpolation between the k-points, spin-polarised): 20 min on 16 vCPUs (Intel Xeon).", "r²SCAN single point with independent-particle optics (69 atoms, 4×4×4 k-mesh, 1 k-point for the optics, 140 empty bands, spin-polarised): 22 min on 16 vCPUs (Intel Xeon).", "Together these used 15 vCPU-hours."]}}